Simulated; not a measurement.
{"formula": "MgCoGe", "space_group": "Pnma", "property": "relaxed structure and formation energy", "method": {"name": "r²SCAN", "program": "dft", "known_error": "On magnetic metals in our tests, it missed measured formation enthalpies by 0.08 eV per atom and volumes by 2% on average. Its competing phases and elements may have used any of our builds. Put on one zero, their energies agreed within 0.13 meV per atom in nine of ten, but about one magnetic run in fifty ended in another state."}, "notes": ["A learned potential took the relaxation's first steps, and DFT finished it. No distortion of lower symmetry was looked for, except any that an order of spins or orbitals brings, so the crystal may be unstable against one.", "The hull is built from a list of measured and predicted phases of these elements, in the same method. Most of those were relaxed by a learned potential and then loosely by DFT, which in a few left the potential's cell as it was.", "In our tests the cohesive energies of 22 transition metals missed by 0.4 eV per atom on average, and a compound carries its elements' errors in proportion.", "The states at the Fermi level are averaged over about 0.1 eV.", "The formation energy is relative to hcp Mg, ferromagnetic fcc Co (lower in r²SCAN than its usual form) and diamond Ge.", "r²SCAN puts the magnetic metals Cr, Fe and Co too low in energy beside many of their compounds, so one that has been made can seem unstable, most of all where that element is among its competing phases. In our tests, the formation energies of CoSb, Co₂P, Zr₂Co, HfCo₂, FeGe, FeSi and Cr₃Si lay about 0.1 to 0.2 eV per atom above measured ones, but those of Pt's alloys with Cr or Fe (CrPt₃, FePt, FePt₃ and Fe₃Pt) lay about as far below.", "r²SCAN can give a metal moments that are too large, or that the real one lacks, and can choose the wrong order."], "caution": "Some of these results are doubtful; see the notes after them.", "values": {"formation_energy_eV_per_atom": -0.196, "energy_above_hull_meV_per_atom": 16, "cohesive_energy_eV_per_atom": 3.63, "band_gap_eV": 0.0, "states_at_fermi_level_per_eV_per_atom": 0.37, "unenhanced_sommerfeld_coefficient_mJ_per_K2_per_mol_of_atoms": 0.86, "density_g_per_cm3": 5.84, "volume_Å3_per_atom": 14.77, "magnetic_order": "antiferromagnetic", "kind_of_order_is_decided_in_this_method": true, "net_moment_μB_per_formula_unit": 0.0, "dimensions_of_bonding": 3, "is_polar": false, "nearest_neighbours_Å": {"Co–Ge": 2.35, "Mg–Co": 2.69}, "neighbours": {"Mg": "6 Co at 2.69 to 3.20 Å, 5 Ge (2 at 2.76, 2 at 2.77 and 1 at 2.83 Å) and 2 Mg at 3.16 Å [1 more Ge at 3.32 Å]", "Co": "4 Ge (2 at 2.35, 1 at 2.36 and 1 at 2.43 Å), 6 Mg at 2.69 to 3.20 Å and 2 Co at 2.82 Å", "Ge": "4 Co (2 at 2.35, 1 at 2.36 and 1 at 2.43 Å) and 5 Mg (2 at 2.76, 2 at 2.77 and 1 at 2.83 Å) [1 more Mg at 3.32 Å]"}, "shortest_distances_of_other_pairs_Å": {"Ge–Ge": 3.69}, "lowest_mixture_of_other_formulas": [{"formula": "Mg2Ge", "space_group": "Fm-3m", "share_of_atoms": 0.5, "formation_energy_eV_per_atom": -0.351, "structure_is_from": "the Materials Project"}, {"formula": "CoGe", "space_group": "Pnma", "share_of_atoms": 0.333, "formation_energy_eV_per_atom": -0.104, "structure_is_by_analogy": true}, {"formula": "Co", "share_of_atoms": 0.167}], "energy_above_that_mixture_meV_per_atom": 15}, "structure": {"cell": {"a": 6.536, "b": 3.974, "c": 6.825}, "sites": [["Mg", "4c", 0.0019, 0.25, 0.1802], ["Co", "4c", 0.3561, 0.25, 0.9514], ["Ge", "4c", 0.2088, 0.25, 0.625]], "relaxed_in": "r²SCAN", "before_relaxation": {"source": "a calculated one from the Open Quantum Materials Database", "space_group": "Pnma", "cell": {"a": 6.541, "b": 4.002, "c": 6.855}, "sites": [["Mg", "4c", 0.0004, 0.25, 0.1803], ["Co", "4c", 0.3532, 0.25, 0.9504], ["Ge", "4c", 0.2086, 0.25, 0.6248]]}}, "notes_on_the_results": {"notes": ["The crystal lies 16 meV per atom above another structure of this formula, one from the Materials Project in space group P4/nmm. That structure has a formation energy of −0.212 eV per atom and 15.2 Å³ per atom, and is listed with 6 atoms in its primitive cell. On its own mesh of k-points, that structure's gap is zero in r²SCAN. The Materials Project or the COD lists a sample in that space group.", "The relaxed crystal is itself among the listed phases, one built by analogy with a form of MgNiGe.", "In its magnetic order, a distortion strains the crystal by up to 0.2%, which is averaged out in the structure that is given."]}, "run_times": {"relaxation_and_ground_state": ["The learned potential PET-OMat, first guess at the structure, which DFT may not use (12 atoms): 11 s on 4 vCPUs (AMD EPYC).", "r²SCAN single point, 8 runs (12 atoms): from 10 s (180 k-points, light settings) to 57 s (180 k-points, spin-polarised, light settings) on 4 vCPUs, summing to 3.7 min.", "r²SCAN single point, 12 runs: from 12 s (24 atoms, 90 k-points, spin-polarised, light settings) to 71 s (12 atoms, 180 k-points, spin-polarised, light settings) on 16 vCPUs, summing to 6.3 min.", "r²SCAN relaxation, 3 runs: from 8 s (12 atoms, 224 k-points, 7 steps) to 75 s (24 atoms, 120 k-points, spin-polarised, 5 steps) on 16 vCPUs, summing to 1.7 min.", "r²SCAN single point with band energies (24 atoms, 256 k-points, bands at 210 k-points, spin-polarised): 2.6 min on 16 vCPUs (Intel Xeon).", "Together these used 3.1 vCPU-hours."]}}